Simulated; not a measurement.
{"formula": "HfTiMoPt", "space_group": "F-43m", "property": "orbital make-up of the electronic states", "method": {"name": "r²SCAN, with Löwdin's projections of the states", "program": "our DFT code", "known_error": "In our tests on 61 crystals, our DFT code and VASP agreed within 0.05 eV on a centre and 1 point on a share nine times in ten, but another choice of orbitals often changes a share by 10 to 60% of itself, and typically moves a centre by 0.1 eV, or by 0.3 for an early metal's d and 0.7 for a metal's p."}, "notes": ["Our DFT code projects the states on free atoms' orbitals, made orthogonal by Löwdin's method, and our own script averages over energy, so counts and shares are approximate.", "A shell's centre is the mean energy of the middle 80% of its filled states, over all its element's atoms, and its marks are the means around their 10% and 90% points. Its count includes its share of the bonds, so a formally empty shell has one too.", "Energies are from the Fermi level, and states are counted down to −12 eV, or −17 for Hf 5d, Ti 3d and Mo 4d. A shell may have gaps between its marks, so its centre is a mean and needn't be a level. Weight in a distant band can pull a mark far out, and the centre too.", "Densities of states are of both spins, and are converged to about 5%, except beside narrow peaks and in dips. Those at the Fermi level are averaged over about 0.1 eV, so beside a steep edge they take in its tail.", "The rest of the states lies in shells that aren't named, such as most elements' outer s, or in no orbital, as between the atoms. Most metals' empty p shells aren't projected on, so their neighbours' counts and shares take in part of that weight.", "These states are calculated without spin–orbit coupling, which would split Hf 5d and Pt 5d."], "structure": {"cell": {"a": 6.427}, "sites": [["Hf", "4a", 0, 0, 0], ["Ti", "4b", 0.5, 0.5, 0.5], ["Mo", "4c", 0.25, 0.25, 0.25], ["Pt", "4d", 0.75, 0.75, 0.75]], "relaxed_in": "r²SCAN", "starting_structure": "a calculated one from the Alexandria database"}, "values": {"filled_shells": {"Hf 5d": {"electrons_per_atom": 3.0, "centre_eV": -2.89, "lower_mark_eV": -5.4, "upper_mark_eV": -1.0}, "Ti 3d": {"electrons_per_atom": 2.7, "centre_eV": -2.13, "lower_mark_eV": -5.0, "upper_mark_eV": -0.7}, "Mo 4d": {"electrons_per_atom": 5.6, "centre_eV": -1.8, "lower_mark_eV": -4.6, "upper_mark_eV": -0.9}, "Pt 5d": {"electrons_per_atom": 8.7, "centre_eV": -4.66, "lower_mark_eV": -5.3, "upper_mark_eV": -2.9}}, "states_at_the_fermi_level_per_eV_per_atom": 0.37, "mean_states_per_eV_per_atom_in_ranges_from_the_fermi_level": {"−1.5 to 0 eV": 0.94, "−0.3 to 0 eV": 0.2, "0 to 0.3 eV": 0.54, "0 to 1.5 eV": 0.89}, "shares_at_the_fermi_level_percent": {"Ti 3d": 31, "Pt 5d": 19, "Hf 5d": 16, "Mo 4d": 16, "the rest": 18}, "states_at_the_fermi_level_per_eV_per_atom_of_its_element": {"Hf 5d": 0.24, "Ti 3d": 0.46, "Mo 4d": 0.24, "Pt 5d": 0.29}}, "ground_state": {"method": "r²SCAN", "program": "our DFT code", "energy_above_hull_meV_per_atom": 52, "magnetic_order": "none"}, "notes_on_the_results": {"notes": ["Within 1.5 eV of the Fermi level the density of states, per eV and atom and averaged over about 0.1 eV, is highest (2.27) at the lower end of that range. Within 1.5 eV of the Fermi level it is lowest (0.17) at −0.25 eV."]}, "run_times": {"this_property": ["Our DFT code, r²SCAN single point with density of states (4 atoms, 10×10×10 k-mesh, 18×18×18 k-mesh for the density of states): 23 s on 4 vCPUs (AMD EPYC)."]}}